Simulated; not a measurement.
{"material": "amorphous Al₀.₈Be₀.₂O₁.₄ on 4H-SiC", "family": "amorphous insulators on GaN and silicon carbide", "design": {"channel": "4H-SiC", "host": "Al", "guest": "Be", "share": 0.2, "nitrogen": 0}, "what": "one periodic stack of amorphous Al₀.₈Be₀.₂O₁.₄ and 4H-SiC(0001), with two interfaces", "formula": "Al40Be10C120H24O82Si120", "method": "Quenched from the melt with the learned potential PET-MAD, and partly relaxed in r²SCAN with the channel's inner planes held. The barriers use this stack's line-up, HSE06 edges for the channel, and dielectric-dependent PBE0 edges for the vibrating glass. The channel is two mirrored halves, whose backs are capped with hydrogen and face each other across a gap.", "check_against_measurements": {"summary": "Barriers for holes were compared with 18 photoemission values from three groups, mostly of simple oxides on GaN. A change of insulator within one group's values was 0.63 eV off, against 1.03 eV for predicting no change, but among the metal oxides alone it was hardly better than predicting no change. Barriers for electrons failed the same check (1.6 eV off, no better than no change), and oxynitrides, the interface's own dipole and the other properties are unchecked.", "properties": {"barrier for holes": {"bar": "missed, with an error in a change of 0.63 eV, where 0.5 was allowed and predicting no change gives 1.03", "least_change_taken_as_resolved": "0.65 eV"}}, "failed": {"barrier for electrons": "an error in a change of 1.63 eV, against a bar of 0.50 and 1.60 for predicting no change"}}, "known_limit": "Against 12 measured cases on GaN and SiC, ten of this method's conduction edges were within about 0.8 eV, as often high as low. MgO's was about 3 eV too low, and that of an oxide of Al and Ti 1.5 eV too high. So a change in the barrier for electrons between insulators was no better than predicting none.", "caveats": ["By our own rule, a cell is partly crystallised if its cations' strongest Bragg peak is over half a perfect crystal's. Glassy ones have 0.15 to 0.4 of it, and some lie between.", "The hybrid's gaps of these glasses can miss those of real films by about 2 eV either way. Silica's is 9.9 eV against a measured 8.9 (Afanas'ev and Stesmans, 2000), and MgO's barriers on GaN are 2.3 eV for holes and 0.1 for electrons, against a measured 1.2 and 2.8 (Supardan and colleagues, 2019)."], "against_photoemission": "This very pair wasn't compared. In the check's Al₂O₃ on 4H-SiC, the insulator's conduction edge over the channel's valence edge is 0.82 eV below one group's measured value, and the barrier for holes is 0.71 eV above one group's measured value. This design may miss by another amount.", "quench_ps": 13.8, "partly_crystallised": false, "strongest_bragg_peak_of_the_cations": 0.172, "barriers_ev": {"electrons": 1.083, "holes": 3.112}, "r2scan_gap_at_one_k_point_ev": 2.593, "largest_force_left_ev_angstrom": 0.027, "structure_from_learned_potential": {"lattice_angstrom": [[9.228, 5.328, 0.0], [-9.228, 5.328, 0.0], [0.0, 0.0, 44.716]], "sites_fractional": [["Si", 0.999, 0.504, 0.6111], ["Si", 0.1666, 0.8362, 0.6104], ["Si", 0.0054, 0.0077, 0.6132], ["Si", 0.1672, 0.3441, 0.6128], ["Si", 0.3397, 0.681, 0.6134], ["Si", 0.3355, 0.1687, 0.6127], ["Si", 0.4965, 0.4991, 0.6125], ["Si", 0.6676, 0.8369, 0.6153], ["Si", 0.51, 0.0061, 0.6141], ["Si", 0.6676, 0.3384, 0.6107], ["Si", 0.837, 0.6693, 0.6137], ["Si", 0.8367, 0.1758, 0.6132], ["C", 0.1684, 0.6703, 0.5985], ["C", 0.3384, 0.003, 0.5993], ["C", 0.1709, 0.1753, 0.5994], ["C", 0.3351, 0.5092, 0.5994], ["C", 0.5062, 0.8406, 0.5987], ["C", 0.4995, 0.3348, 0.5981], ["C", 0.6673, 0.6688, 0.6008], ["C", 0.8356, 0.0049, 0.6007], ["C", 0.6695, 0.172, 0.5985], ["C", 0.8336, 0.5038, 0.5975], ["C", 0.0007, 0.8386, 0.5986], ["C", 0.0017, 0.338, 0.598], ["Si", 0.1672, 0.6671, 0.5562], ["Si", 0.3348, 0.0006, 0.5566], ["Si", 0.1674, 0.1683, 0.5568], ["Si", 0.3336, 0.5019, 0.5568], ["Si", 0.5013, 0.8347, 0.5568], ["Si", 0.4996, 0.3333, 0.5561], ["Si", 0.6667, 0.6672, 0.5574], ["Si", 0.8334, 0.0006, 0.5574], ["Si", 0.6669, 0.167, 0.5564], ["Si", 0.8332, 0.5006, 0.5559], ["Si", 0.9995, 0.834, 0.5564], ["Si", 0.0002, 0.3336, 0.5562], ["C", 0.1667, 0.5, 0.5426], ["C", 0.3333, 0.8333, 0.5426], ["C", 0.1667, 1.0, 0.5426], ["C", 0.3333, 0.3333, 0.5426], ["C", 0.5, 0.6667, 0.5426], ["C", 0.5, 0.1667, 0.5426], ["C", 0.6667, 0.5, 0.5426], ["C", 0.8333, 0.8333, 0.5426], ["C", 0.6667, 1.0, 0.5426], ["C", 0.8333, 0.3333, 0.5426], ["C", 0.0, 0.6667, 0.5426], ["C", 0.0, 0.1667, 0.5426], ["Si", 0.1667, 0.5, 0.5002], ["Si", 0.3333, 0.8333, 0.5002], ["Si", 0.1667, 1.0, 0.5002], ["Si", 0.3333, 0.3333, 0.5002], ["Si", 0.5, 0.6667, 0.5002], ["Si", 0.5, 0.1667, 0.5002], ["Si", 0.6667, 0.5, 0.5002], ["Si", 0.8333, 0.8333, 0.5002], ["Si", 0.6667, 1.0, 0.5002], ["Si", 0.8333, 0.3333, 0.5002], ["Si", 0.0, 0.6667, 0.5002], ["Si", 0.0, 0.1667, 0.5002], ["C", 0.1667, 0.6667, 0.4861], ["C", 0.3333, 0.0, 0.4861], ["C", 0.1667, 0.1667, 0.4861], ["C", 0.3333, 0.5, 0.4861], ["C", 0.5, 0.8333, 0.4861], ["C", 0.5, 0.3333, 0.4861], ["C", 0.6667, 0.6667, 0.4861], ["C", 0.8333, 0.0, 0.4861], ["C", 0.6667, 0.1667, 0.4861], ["C", 0.8333, 0.5, 0.4861], ["C", 0.0, 0.8333, 0.4861], ["C", 0.0, 0.3333, 0.4861], ["Si", 0.1667, 0.6667, 0.4439], ["Si", 0.3333, 0.0, 0.4439], ["Si", 0.1667, 0.1667, 0.4439], ["Si", 0.3333, 0.5, 0.4439], ["Si", 0.5, 0.8333, 0.4439], ["Si", 0.5, 0.3333, 0.4439], ["Si", 0.6667, 0.6667, 0.4439], ["Si", 0.8333, 0.0, 0.4439], ["Si", 0.6667, 0.1667, 0.4439], ["Si", 0.8333, 0.5, 0.4439], ["Si", 0.0, 0.8333, 0.4439], ["Si", 0.0, 0.3333, 0.4439], ["C", 1.0, 0.5, 0.43], ["C", 0.1667, 0.8333, 0.43], ["C", 0.0, 0.0, 0.43], ["C", 0.1667, 0.3333, 0.43], ["C", 0.3333, 0.6667, 0.43], ["C", 0.3333, 0.1667, 0.43], ["C", 0.5, 0.5, 0.43], ["C", 0.6667, 0.8333, 0.43], ["C", 0.5, 1.0, 0.43], ["C", 0.6667, 0.3333, 0.43], ["C", 0.8333, 0.6667, 0.43], ["C", 0.8333, 0.1667, 0.43], ["Si", 1.0, 0.5, 0.3876], ["Si", 0.1667, 0.8333, 0.3876], ["Si", 0.0, 0.0, 0.3876], ["Si", 0.1667, 0.3333, 0.3876], ["Si", 0.3333, 0.6667, 0.3876], ["Si", 0.3333, 0.1667, 0.3876], ["Si", 0.5, 0.5, 0.3876], ["Si", 0.6667, 0.8333, 0.3876], ["Si", 0.5, 1.0, 0.3876], ["Si", 0.6667, 0.3333, 0.3876], ["Si", 0.8333, 0.6667, 0.3876], ["Si", 0.8333, 0.1667, 0.3876], ["C", 0.1667, 0.6667, 0.3735], ["C", 0.3333, 0.0, 0.3735], ["C", 0.1667, 0.1667, 0.3735], ["C", 0.3333, 0.5, 0.3735], ["C", 0.5, 0.8333, 0.3735], ["C", 0.5, 0.3333, 0.3735], ["C", 0.6667, 0.6667, 0.3735], ["C", 0.8333, 0.0, 0.3735], ["C", 0.6667, 0.1667, 0.3735], ["C", 0.8333, 0.5, 0.3735], ["C", 0.0, 0.8333, 0.3735], ["C", 0.0, 0.3333, 0.3735], ["H", 0.1667, 0.6667, 0.3496], ["H", 0.3333, 0.0, 0.3496], ["H", 0.1667, 0.1667, 0.3496], ["H", 0.3333, 0.5, 0.3496], ["H", 0.5, 0.8333, 0.3496], ["H", 0.5, 0.3333, 0.3496], ["H", 0.6667, 0.6667, 0.3496], ["H", 0.8333, 0.0, 0.3496], ["H", 0.6667, 0.1667, 0.3496], ["H", 0.8333, 0.5, 0.3496], ["H", 0.0, 0.8333, 0.3496], ["H", 0.0, 0.3333, 0.3496], ["Si", 0.0009, 0.5036, 0.0001], ["Si", 0.1657, 0.8287, 0.9998], ["Si", 0.0081, 0.9998, 0.9974], ["Si", 0.1657, 0.335, 0.0008], ["Si", 0.334, 0.6638, 0.9977], ["Si", 0.3331, 0.172, 0.9996], ["Si", 0.4963, 0.5007, 0.0006], ["Si", 0.6686, 0.8442, 0.0013], ["Si", 0.5047, 0.002, 0.9993], ["Si", 0.6628, 0.3309, 0.998], ["Si", 0.8334, 0.6703, 0.0015], ["Si", 0.8388, 0.1752, 0.0], ["C", 0.17, 0.6664, 0.0139], ["C", 0.3344, 0.0016, 0.0121], ["C", 0.165, 0.1669, 0.0139], ["C", 0.3326, 0.4998, 0.0146], ["C", 0.4981, 0.8331, 0.0139], ["C", 0.5007, 0.3363, 0.0137], ["C", 0.6655, 0.671, 0.0135], ["C", 0.8404, 0.0059, 0.0127], ["C", 0.6692, 0.1693, 0.014], ["C", 0.8306, 0.5008, 0.013], ["C", 0.0012, 0.834, 0.0144], ["C", 0.0012, 0.3373, 0.0147], ["Si", 0.1678, 0.6666, 0.056], ["Si", 0.3336, 0.0002, 0.0554], ["Si", 0.1659, 0.1662, 0.0561], ["Si", 0.333, 0.5, 0.0564], ["Si", 0.499, 0.8329, 0.0561], ["Si", 0.5001, 0.3337, 0.0561], ["Si", 0.6662, 0.6673, 0.0564], ["Si", 0.8353, 0.0014, 0.0558], ["Si", 0.6671, 0.1673, 0.0561], ["Si", 0.8326, 0.4997, 0.0559], ["Si", 0.0004, 0.8338, 0.0564], ["Si", 0.0, 0.3339, 0.0565], ["C", 0.1667, 0.5, 0.0703], ["C", 0.3333, 0.8333, 0.0703], ["C", 0.1667, 1.0, 0.0703], ["C", 0.3333, 0.3333, 0.0703], ["C", 0.5, 0.6667, 0.0703], ["C", 0.5, 0.1667, 0.0703], ["C", 0.6667, 0.5, 0.0703], ["C", 0.8333, 0.8333, 0.0703], ["C", 0.6667, 1.0, 0.0703], ["C", 0.8333, 0.3333, 0.0703], ["C", 0.0, 0.6667, 0.0703], ["C", 0.0, 0.1667, 0.0703], ["Si", 0.1667, 0.5, 0.1126], ["Si", 0.3333, 0.8333, 0.1126], ["Si", 0.1667, 1.0, 0.1126], ["Si", 0.3333, 0.3333, 0.1126], ["Si", 0.5, 0.6667, 0.1126], ["Si", 0.5, 0.1667, 0.1126], ["Si", 0.6667, 0.5, 0.1126], ["Si", 0.8333, 0.8333, 0.1126], ["Si", 0.6667, 1.0, 0.1126], ["Si", 0.8333, 0.3333, 0.1126], ["Si", 0.0, 0.6667, 0.1126], ["Si", 0.0, 0.1667, 0.1126], ["C", 0.1667, 0.6667, 0.1267], ["C", 0.3333, 0.0, 0.1267], ["C", 0.1667, 0.1667, 0.1267], ["C", 0.3333, 0.5, 0.1267], ["C", 0.5, 0.8333, 0.1267], ["C", 0.5, 0.3333, 0.1267], ["C", 0.6667, 0.6667, 0.1267], ["C", 0.8333, 0.0, 0.1267], ["C", 0.6667, 0.1667, 0.1267], ["C", 0.8333, 0.5, 0.1267], ["C", 0.0, 0.8333, 0.1267], ["C", 0.0, 0.3333, 0.1267], ["Si", 0.1667, 0.6667, 0.1689], ["Si", 0.3333, 0.0, 0.1689], ["Si", 0.1667, 0.1667, 0.1689], ["Si", 0.3333, 0.5, 0.1689], ["Si", 0.5, 0.8333, 0.1689], ["Si", 0.5, 0.3333, 0.1689], ["Si", 0.6667, 0.6667, 0.1689], ["Si", 0.8333, 0.0, 0.1689], ["Si", 0.6667, 0.1667, 0.1689], ["Si", 0.8333, 0.5, 0.1689], ["Si", 0.0, 0.8333, 0.1689], ["Si", 0.0, 0.3333, 0.1689], ["C", 1.0, 0.5, 0.1829], ["C", 0.1667, 0.8333, 0.1829], ["C", 0.0, 0.0, 0.1829], ["C", 0.1667, 0.3333, 0.1829], ["C", 0.3333, 0.6667, 0.1829], ["C", 0.3333, 0.1667, 0.1829], ["C", 0.5, 0.5, 0.1829], ["C", 0.6667, 0.8333, 0.1829], ["C", 0.5, 1.0, 0.1829], ["C", 0.6667, 0.3333, 0.1829], ["C", 0.8333, 0.6667, 0.1829], ["C", 0.8333, 0.1667, 0.1829], ["Si", 1.0, 0.5, 0.2252], ["Si", 0.1667, 0.8333, 0.2252], ["Si", 0.0, 0.0, 0.2252], ["Si", 0.1667, 0.3333, 0.2252], ["Si", 0.3333, 0.6667, 0.2252], ["Si", 0.3333, 0.1667, 0.2252], ["Si", 0.5, 0.5, 0.2252], ["Si", 0.6667, 0.8333, 0.2252], ["Si", 0.5, 1.0, 0.2252], ["Si", 0.6667, 0.3333, 0.2252], ["Si", 0.8333, 0.6667, 0.2252], ["Si", 0.8333, 0.1667, 0.2252], ["C", 0.1667, 0.6667, 0.2393], ["C", 0.3333, 0.0, 0.2393], ["C", 0.1667, 0.1667, 0.2393], ["C", 0.3333, 0.5, 0.2393], ["C", 0.5, 0.8333, 0.2393], ["C", 0.5, 0.3333, 0.2393], ["C", 0.6667, 0.6667, 0.2393], ["C", 0.8333, 0.0, 0.2393], ["C", 0.6667, 0.1667, 0.2393], ["C", 0.8333, 0.5, 0.2393], ["C", 0.0, 0.8333, 0.2393], ["C", 0.0, 0.3333, 0.2393], ["H", 0.1667, 0.6667, 0.2633], ["H", 0.3333, 0.0, 0.2633], ["H", 0.1667, 0.1667, 0.2633], ["H", 0.3333, 0.5, 0.2633], ["H", 0.5, 0.8333, 0.2633], ["H", 0.5, 0.3333, 0.2633], ["H", 0.6667, 0.6667, 0.2633], ["H", 0.8333, 0.0, 0.2633], ["H", 0.6667, 0.1667, 0.2633], ["H", 0.8333, 0.5, 0.2633], ["H", 0.0, 0.8333, 0.2633], ["H", 0.0, 0.3333, 0.2633], ["O", 0.7254, 0.7285, 0.7414], ["Al", 0.5062, 0.3454, 0.6758], ["Al", 0.9298, 0.8411, 0.7226], ["O", 0.3525, 0.7189, 0.6494], ["Al", 0.8175, 0.506, 0.6712], ["Al", 0.1206, 0.9296, 0.8184], ["O", 0.284, 0.7729, 0.7516], ["O", 0.4919, 0.792, 0.7135], ["O", 0.4934, 0.5848, 0.8201], ["Al", 0.0007, 0.371, 0.9411], ["Al", 0.55, 0.2122, 0.9301], ["O", 0.0685, 0.5055, 0.7467], ["O", 0.676, 0.8554, 0.9636], ["O", 0.5412, 0.0187, 0.651], ["O", 0.6715, 0.5922, 0.8645], ["O", 0.0094, 0.2584, 0.7024], ["O", 0.2165, 0.0979, 0.7988], ["Be", 0.9772, 0.9971, 0.6815], ["O", 0.4984, 0.5232, 0.9631], ["Al", 0.2046, 0.0885, 0.9355], ["Al", 0.9962, 0.7707, 0.9416], ["O", 0.6621, 0.13, 0.7958], ["Al", 0.9658, 0.064, 0.894], ["Al", 0.5804, 0.8968, 0.6786], ["O", 0.1424, 0.8039, 0.964], ["O", 0.8738, 0.241, 0.749], ["O", 0.8422, 0.2039, 0.6495], ["Be", 0.2866, 0.9406, 0.9067], ["Be", 0.1596, 0.5125, 0.8338], ["O", 0.8893, 0.6412, 0.91], ["Al", 0.6768, 0.627, 0.826], ["O", 0.3455, 0.3373, 0.6932], ["O", 0.7705, 0.792, 0.8078], ["O", 0.1215, 0.9031, 0.9145], ["Al", 0.9339, 0.5888, 0.822], ["O", 0.194, 0.0298, 0.8512], ["Al", 0.6581, 0.6861, 0.9515], ["O", 0.1625, 0.3468, 0.9641], ["O", 0.5317, 0.0051, 0.9635], ["O", 0.6449, 0.3157, 0.962], ["Al", 0.2318, 0.6266, 0.727], ["O", 0.0319, 0.0168, 0.6494], ["Be", 0.3094, 0.3965, 0.6657], ["Be", 0.3755, 0.4554, 0.8389], ["Al", 0.6151, 0.0755, 0.8325], ["O", 0.9975, 0.928, 0.7595], ["O", 0.8248, 0.6877, 0.9638], ["Al", 0.5229, 0.4349, 0.8851], ["O", 0.4613, 0.4581, 0.6483], ["O", 0.3143, 0.9367, 0.6932], ["O", 0.3138, 0.5216, 0.7314], ["O", 0.4226, 0.3434, 0.8494], ["O", 0.0791, 0.9529, 0.6985], ["O", 0.7411, 0.4438, 0.7576], ["O", 0.6282, 0.3764, 0.905], ["Al", 0.8062, 0.8549, 0.7722], ["Al", 0.512, 0.6604, 0.7393], ["O", 0.9974, 0.7644, 0.8392], ["O", 0.4912, 0.0345, 0.7501], ["Al", 0.4114, 0.0796, 0.7204], ["O", 0.762, 0.1698, 0.8551], ["O", 0.9073, 0.66, 0.7237], ["O", 0.3158, 0.1584, 0.7377], ["Al", 0.4584, 0.7224, 0.8083], ["O", 0.3284, 0.1905, 0.9639], ["Al", 0.1987, 0.7186, 0.7865], ["O", 0.1669, 0.8388, 0.6476], ["O", 0.9223, 0.8897, 0.8808], ["O", 0.0093, 0.6499, 0.7849], ["Al", 0.3779, 0.1869, 0.8264], ["Be", 0.8027, 0.4625, 0.9111], ["O", 0.164, 0.3648, 0.6502], ["Be", 0.5431, 0.1395, 0.7773], ["O", 0.9941, 0.4981, 0.9641], ["Al", 0.8227, 0.1437, 0.7822], ["O", 0.1414, 0.1688, 0.9087], ["Al", 0.1646, 0.1019, 0.7619], ["O", 0.37, 0.0962, 0.917], ["Al", 0.9873, 0.3581, 0.672], ["Al", 0.3482, 0.901, 0.8444], ["O", 0.265, 0.628, 0.8088], ["Al", 0.8296, 0.0906, 0.7217], ["Al", 0.7913, 0.1922, 0.8939], ["O", 0.6281, 0.113, 0.9144], ["O", 0.8368, 0.3693, 0.6905], ["Al", 0.7866, 0.7139, 0.8918], ["O", 0.6613, 0.3419, 0.6482], ["O", 0.9867, 0.4988, 0.6475], ["O", 0.2536, 0.8445, 0.8777], ["O", 0.6596, 0.8385, 0.6516], ["O", 0.6852, 0.0638, 0.6983], ["O", 0.1542, 0.6155, 0.6932], ["O", 0.1539, 0.4433, 0.9162], ["Al", 0.3356, 0.3528, 0.7321], ["O", 0.8167, 0.0522, 0.9123], ["O", 0.0078, 0.4899, 0.8357], ["Al", 0.0567, 0.3373, 0.7389], ["O", 0.1611, 0.2622, 0.7528], ["O", 0.4988, 0.8762, 0.8323], ["O", 0.3778, 0.4353, 0.9049], ["O", 0.847, 0.1853, 0.9625], ["O", 0.6537, 0.6993, 0.9143], ["O", 0.0018, 0.219, 0.8717], ["Al", 0.2062, 0.9962, 0.6701], ["Al", 0.3129, 0.4883, 0.9408], ["O", 0.7806, 0.9927, 0.7592], ["O", 0.9416, 0.1849, 0.8106], ["Be", 0.657, 0.3982, 0.7884], ["O", 0.2397, 0.4465, 0.8518], ["O", 0.744, 0.5124, 0.8135], ["O", 0.2469, 0.8676, 0.8105], ["O", 0.5103, 0.2549, 0.7933], ["O", 0.5318, 0.2108, 0.6952], ["O", 0.5092, 0.7689, 0.7706], ["O", 0.8752, 0.3643, 0.9116], ["O", 0.6661, 0.4966, 0.693], ["Be", 0.9222, 0.2177, 0.8421], ["Al", 0.0868, 0.8738, 0.8743], ["O", 0.0325, 0.9863, 0.9605], ["Al", 0.6888, 0.0284, 0.943], ["Al", 0.9306, 0.5502, 0.7512], ["Al", 0.2491, 0.7678, 0.6724], ["O", 0.5135, 0.4872, 0.7438], ["O", 0.8582, 0.9525, 0.7047], ["Be", 0.4601, 0.8682, 0.7482], ["Al", 0.1876, 0.3469, 0.8881], ["Al", 0.6948, 0.5441, 0.7311], ["O", 0.8487, 0.6569, 0.6494], ["Al", 0.6786, 0.2, 0.6758], ["O", 0.4639, 0.092, 0.8421], ["O", 0.3377, 0.6453, 0.9615], ["O", 0.3359, 0.1589, 0.6499]]}, "structure_after_r2scan": {"lattice_angstrom": [[9.228, 5.328, 0.0], [-9.228, 5.328, 0.0], [0.0, 0.0, 44.716]], "sites_fractional": [["Si", 0.9953, 0.4978, 0.6116], ["Si", 0.1636, 0.8303, 0.6104], ["Si", 0.0032, 0.0022, 0.6136], ["Si", 0.1646, 0.3387, 0.6132], ["Si", 0.3382, 0.6764, 0.6136], ["Si", 0.3329, 0.1626, 0.6127], ["Si", 0.4933, 0.493, 0.6131], ["Si", 0.6649, 0.8309, 0.6154], ["Si", 0.5071, 0.0009, 0.6139], ["Si", 0.6645, 0.3322, 0.6108], ["Si", 0.8333, 0.6628, 0.6143], ["Si", 0.8335, 0.1699, 0.6133], ["C", 0.1658, 0.6648, 0.5988], ["C", 0.3352, 0.9975, 0.5992], ["C", 0.1686, 0.1706, 0.5998], ["C", 0.333, 0.5047, 0.5998], ["C", 0.5038, 0.8357, 0.5987], ["C", 0.4972, 0.33, 0.5982], ["C", 0.6646, 0.6633, 0.6011], ["C", 0.8336, 0.0, 0.601], ["C", 0.6672, 0.1672, 0.5984], ["C", 0.8309, 0.4988, 0.5977], ["C", 0.9977, 0.8331, 0.5989], ["C", 0.9992, 0.3331, 0.5983], ["Si", 0.1667, 0.666, 0.5564], ["Si", 0.3344, 0.9997, 0.5567], ["Si", 0.1671, 0.1676, 0.557], ["Si", 0.3334, 0.5014, 0.557], ["Si", 0.5009, 0.8338, 0.5568], ["Si", 0.4993, 0.3326, 0.5562], ["Si", 0.6661, 0.666, 0.5576], ["Si", 0.8332, 0.9998, 0.5575], ["Si", 0.6667, 0.1663, 0.5564], ["Si", 0.8327, 0.4998, 0.5561], ["Si", 0.9988, 0.833, 0.5567], ["Si", 0.9998, 0.3329, 0.5564], ["C", 0.1667, 0.5, 0.5426], ["C", 0.3333, 0.8333, 0.5426], ["C", 0.1667, 1.0, 0.5426], ["C", 0.3333, 0.3333, 0.5426], ["C", 0.5, 0.6667, 0.5426], ["C", 0.5, 0.1667, 0.5426], ["C", 0.6667, 0.5, 0.5426], ["C", 0.8333, 0.8333, 0.5426], ["C", 0.6667, 1.0, 0.5426], ["C", 0.8333, 0.3333, 0.5426], ["C", 0.0, 0.6667, 0.5426], ["C", 0.0, 0.1667, 0.5426], ["Si", 0.1667, 0.5, 0.5002], ["Si", 0.3333, 0.8333, 0.5002], ["Si", 0.1667, 1.0, 0.5002], ["Si", 0.3333, 0.3333, 0.5002], ["Si", 0.5, 0.6667, 0.5002], ["Si", 0.5, 0.1667, 0.5002], ["Si", 0.6667, 0.5, 0.5002], ["Si", 0.8333, 0.8333, 0.5002], ["Si", 0.6667, 1.0, 0.5002], ["Si", 0.8333, 0.3333, 0.5002], ["Si", 0.0, 0.6667, 0.5002], ["Si", 0.0, 0.1667, 0.5002], ["C", 0.1667, 0.6667, 0.4861], ["C", 0.3333, 0.0, 0.4861], ["C", 0.1667, 0.1667, 0.4861], ["C", 0.3333, 0.5, 0.4861], ["C", 0.5, 0.8333, 0.4861], ["C", 0.5, 0.3333, 0.4861], ["C", 0.6667, 0.6667, 0.4861], ["C", 0.8333, 0.0, 0.4861], ["C", 0.6667, 0.1667, 0.4861], ["C", 0.8333, 0.5, 0.4861], ["C", 0.0, 0.8333, 0.4861], ["C", 0.0, 0.3333, 0.4861], ["Si", 0.1667, 0.6667, 0.4439], ["Si", 0.3333, 0.0, 0.4439], ["Si", 0.1667, 0.1667, 0.4439], ["Si", 0.3333, 0.5, 0.4439], ["Si", 0.5, 0.8333, 0.4439], ["Si", 0.5, 0.3333, 0.4439], ["Si", 0.6667, 0.6667, 0.4439], ["Si", 0.8333, 0.0, 0.4439], ["Si", 0.6667, 0.1667, 0.4439], ["Si", 0.8333, 0.5, 0.4439], ["Si", 0.0, 0.8333, 0.4439], ["Si", 0.0, 0.3333, 0.4439], ["C", 1.0, 0.5, 0.43], ["C", 0.1667, 0.8333, 0.43], ["C", 0.0, 0.0, 0.43], ["C", 0.1667, 0.3333, 0.43], ["C", 0.3333, 0.6667, 0.43], ["C", 0.3333, 0.1667, 0.43], ["C", 0.5, 0.5, 0.43], ["C", 0.6667, 0.8333, 0.43], ["C", 0.5, 1.0, 0.43], ["C", 0.6667, 0.3333, 0.43], ["C", 0.8333, 0.6667, 0.43], ["C", 0.8333, 0.1667, 0.43], ["Si", 1.0, 0.5, 0.3876], ["Si", 0.1667, 0.8333, 0.3876], ["Si", 0.0, 0.0, 0.3876], ["Si", 0.1667, 0.3333, 0.3876], ["Si", 0.3333, 0.6667, 0.3876], ["Si", 0.3333, 0.1667, 0.3876], ["Si", 0.5, 0.5, 0.3876], ["Si", 0.6667, 0.8333, 0.3876], ["Si", 0.5, 1.0, 0.3876], ["Si", 0.6667, 0.3333, 0.3876], ["Si", 0.8333, 0.6667, 0.3876], ["Si", 0.8333, 0.1667, 0.3876], ["C", 0.1667, 0.6667, 0.3735], ["C", 0.3333, 0.0, 0.3735], ["C", 0.1667, 0.1667, 0.3735], ["C", 0.3333, 0.5, 0.3735], ["C", 0.5, 0.8333, 0.3735], ["C", 0.5, 0.3333, 0.3735], ["C", 0.6667, 0.6667, 0.3735], ["C", 0.8333, 0.0, 0.3735], ["C", 0.6667, 0.1667, 0.3735], ["C", 0.8333, 0.5, 0.3735], ["C", 0.0, 0.8333, 0.3735], ["C", 0.0, 0.3333, 0.3735], ["H", 0.1667, 0.6667, 0.3496], ["H", 0.3333, 0.0, 0.3496], ["H", 0.1667, 0.1667, 0.3496], ["H", 0.3333, 0.5, 0.3496], ["H", 0.5, 0.8333, 0.3496], ["H", 0.5, 0.3333, 0.3496], ["H", 0.6667, 0.6667, 0.3496], ["H", 0.8333, 0.0, 0.3496], ["H", 0.6667, 0.1667, 0.3496], ["H", 0.8333, 0.5, 0.3496], ["H", 0.0, 0.8333, 0.3496], ["H", 0.0, 0.3333, 0.3496], ["Si", 0.9996, 0.5035, 0.9992], ["Si", 0.1638, 0.8278, 0.0003], ["Si", 0.0078, 0.0004, 0.9981], ["Si", 0.1649, 0.3327, 0.0012], ["Si", 0.3324, 0.6601, 0.9972], ["Si", 0.3323, 0.169, 0.9995], ["Si", 0.4956, 0.4977, 0.0007], ["Si", 0.6675, 0.8401, 0.0018], ["Si", 0.5028, 0.0001, 0.0], ["Si", 0.6611, 0.3266, 0.9977], ["Si", 0.8343, 0.6692, 0.0014], ["Si", 0.8364, 0.1713, 0.0004], ["C", 0.1686, 0.6642, 0.0135], ["C", 0.3331, 0.9994, 0.0125], ["C", 0.1663, 0.1671, 0.0143], ["C", 0.3322, 0.4981, 0.0146], ["C", 0.4967, 0.8305, 0.0136], ["C", 0.5003, 0.3338, 0.0135], ["C", 0.6656, 0.6685, 0.0134], ["C", 0.8386, 0.0035, 0.0131], ["C", 0.668, 0.1669, 0.0145], ["C", 0.8301, 0.4985, 0.0125], ["C", 0.0001, 0.8331, 0.0148], ["C", 0.9997, 0.3369, 0.014], ["Si", 0.1674, 0.6658, 0.0558], ["Si", 0.3332, 0.9998, 0.0556], ["Si", 0.1665, 0.1665, 0.0562], ["Si", 0.333, 0.4996, 0.0564], ["Si", 0.4984, 0.8323, 0.056], ["Si", 0.4999, 0.3332, 0.0559], ["Si", 0.6663, 0.6669, 0.0564], ["Si", 0.8349, 0.001, 0.0559], ["Si", 0.667, 0.167, 0.0562], ["Si", 0.8326, 0.4991, 0.0557], ["Si", 0.0001, 0.8336, 0.0564], ["Si", 0.9997, 0.3343, 0.0563], ["C", 0.1667, 0.5, 0.0703], ["C", 0.3333, 0.8333, 0.0703], ["C", 0.1667, 1.0, 0.0703], ["C", 0.3333, 0.3333, 0.0703], ["C", 0.5, 0.6667, 0.0703], ["C", 0.5, 0.1667, 0.0703], ["C", 0.6667, 0.5, 0.0703], ["C", 0.8333, 0.8333, 0.0703], ["C", 0.6667, 1.0, 0.0703], ["C", 0.8333, 0.3333, 0.0703], ["C", 0.0, 0.6667, 0.0703], ["C", 0.0, 0.1667, 0.0703], ["Si", 0.1667, 0.5, 0.1126], ["Si", 0.3333, 0.8333, 0.1126], ["Si", 0.1667, 1.0, 0.1126], ["Si", 0.3333, 0.3333, 0.1126], ["Si", 0.5, 0.6667, 0.1126], ["Si", 0.5, 0.1667, 0.1126], ["Si", 0.6667, 0.5, 0.1126], ["Si", 0.8333, 0.8333, 0.1126], ["Si", 0.6667, 1.0, 0.1126], ["Si", 0.8333, 0.3333, 0.1126], ["Si", 0.0, 0.6667, 0.1126], ["Si", 0.0, 0.1667, 0.1126], ["C", 0.1667, 0.6667, 0.1267], ["C", 0.3333, 0.0, 0.1267], ["C", 0.1667, 0.1667, 0.1267], ["C", 0.3333, 0.5, 0.1267], ["C", 0.5, 0.8333, 0.1267], ["C", 0.5, 0.3333, 0.1267], ["C", 0.6667, 0.6667, 0.1267], ["C", 0.8333, 0.0, 0.1267], ["C", 0.6667, 0.1667, 0.1267], ["C", 0.8333, 0.5, 0.1267], ["C", 0.0, 0.8333, 0.1267], ["C", 0.0, 0.3333, 0.1267], ["Si", 0.1667, 0.6667, 0.1689], ["Si", 0.3333, 0.0, 0.1689], ["Si", 0.1667, 0.1667, 0.1689], ["Si", 0.3333, 0.5, 0.1689], ["Si", 0.5, 0.8333, 0.1689], ["Si", 0.5, 0.3333, 0.1689], ["Si", 0.6667, 0.6667, 0.1689], ["Si", 0.8333, 0.0, 0.1689], ["Si", 0.6667, 0.1667, 0.1689], ["Si", 0.8333, 0.5, 0.1689], ["Si", 0.0, 0.8333, 0.1689], ["Si", 0.0, 0.3333, 0.1689], ["C", 1.0, 0.5, 0.1829], ["C", 0.1667, 0.8333, 0.1829], ["C", 0.0, 0.0, 0.1829], ["C", 0.1667, 0.3333, 0.1829], ["C", 0.3333, 0.6667, 0.1829], ["C", 0.3333, 0.1667, 0.1829], ["C", 0.5, 0.5, 0.1829], ["C", 0.6667, 0.8333, 0.1829], ["C", 0.5, 1.0, 0.1829], ["C", 0.6667, 0.3333, 0.1829], ["C", 0.8333, 0.6667, 0.1829], ["C", 0.8333, 0.1667, 0.1829], ["Si", 1.0, 0.5, 0.2252], ["Si", 0.1667, 0.8333, 0.2252], ["Si", 0.0, 0.0, 0.2252], ["Si", 0.1667, 0.3333, 0.2252], ["Si", 0.3333, 0.6667, 0.2252], ["Si", 0.3333, 0.1667, 0.2252], ["Si", 0.5, 0.5, 0.2252], ["Si", 0.6667, 0.8333, 0.2252], ["Si", 0.5, 1.0, 0.2252], ["Si", 0.6667, 0.3333, 0.2252], ["Si", 0.8333, 0.6667, 0.2252], ["Si", 0.8333, 0.1667, 0.2252], ["C", 0.1667, 0.6667, 0.2393], ["C", 0.3333, 0.0, 0.2393], ["C", 0.1667, 0.1667, 0.2393], ["C", 0.3333, 0.5, 0.2393], ["C", 0.5, 0.8333, 0.2393], ["C", 0.5, 0.3333, 0.2393], ["C", 0.6667, 0.6667, 0.2393], ["C", 0.8333, 0.0, 0.2393], ["C", 0.6667, 0.1667, 0.2393], ["C", 0.8333, 0.5, 0.2393], ["C", 0.0, 0.8333, 0.2393], ["C", 0.0, 0.3333, 0.2393], ["H", 0.1667, 0.6667, 0.2633], ["H", 0.3333, 0.0, 0.2633], ["H", 0.1667, 0.1667, 0.2633], ["H", 0.3333, 0.5, 0.2633], ["H", 0.5, 0.8333, 0.2633], ["H", 0.5, 0.3333, 0.2633], ["H", 0.6667, 0.6667, 0.2633], ["H", 0.8333, 0.0, 0.2633], ["H", 0.6667, 0.1667, 0.2633], ["H", 0.8333, 0.5, 0.2633], ["H", 0.0, 0.8333, 0.2633], ["H", 0.0, 0.3333, 0.2633], ["O", 0.7118, 0.7002, 0.7404], ["Al", 0.4967, 0.3234, 0.675], ["Al", 0.9166, 0.8142, 0.722], ["O", 0.3519, 0.7149, 0.6501], ["Al", 0.8082, 0.4908, 0.6714], ["Al", 0.1082, 0.8916, 0.8179], ["O", 0.2725, 0.7437, 0.7518], ["O", 0.4787, 0.7657, 0.7132], ["O", 0.4771, 0.545, 0.8203], ["Al", 0.9922, 0.3569, 0.941], ["Al", 0.529, 0.1657, 0.9337], ["O", 0.0582, 0.4798, 0.7461], ["O", 0.6721, 0.8466, 0.9641], ["O", 0.5382, 0.0108, 0.6507], ["O", 0.6532, 0.5551, 0.8657], ["O", 0.9993, 0.2399, 0.7023], ["O", 0.2044, 0.0591, 0.7982], ["Be", 0.968, 0.9738, 0.6814], ["O", 0.4976, 0.5185, 0.9634], ["Al", 0.1924, 0.0556, 0.938], ["Al", 0.9871, 0.6903, 0.9414], ["O", 0.6499, 0.093, 0.7964], ["Al", 0.957, 0.0295, 0.896], ["Al", 0.5637, 0.8754, 0.6778], ["O", 0.1375, 0.8015, 0.9647], ["O", 0.8682, 0.2126, 0.7502], ["O", 0.8359, 0.1942, 0.6498], ["Be", 0.2619, 0.8923, 0.908], ["Be", 0.1448, 0.4746, 0.8332], ["O", 0.8596, 0.5875, 0.9106], ["Al", 0.661, 0.5907, 0.8267], ["O", 0.3354, 0.3136, 0.6929], ["O", 0.75, 0.7527, 0.807], ["O", 0.0945, 0.8434, 0.9145], ["Al", 0.9193, 0.5539, 0.8219], ["O", 0.1824, 0.993, 0.8507], ["Al", 0.6605, 0.6789, 0.9514], ["O", 0.1578, 0.3433, 0.9646], ["O", 0.5304, 0.0075, 0.9639], ["O", 0.6425, 0.3027, 0.9618], ["Al", 0.2224, 0.6016, 0.7263], ["O", 0.0317, 0.0086, 0.6499], ["Be", 0.3028, 0.3813, 0.6662], ["Be", 0.3588, 0.4159, 0.8389], ["Al", 0.601, 0.0341, 0.8329], ["O", 0.9823, 0.899, 0.759], ["O", 0.827, 0.6775, 0.9636], ["Al", 0.5038, 0.3935, 0.8853], ["O", 0.4543, 0.4457, 0.6488], ["O", 0.3066, 0.9175, 0.6934], ["O", 0.3001, 0.4926, 0.7306], ["O", 0.4047, 0.3035, 0.8499], ["O", 0.0671, 0.9248, 0.6979], ["O", 0.7281, 0.4158, 0.7577], ["O", 0.5998, 0.3268, 0.9053], ["Al", 0.7892, 0.8228, 0.7718], ["Al", 0.499, 0.6314, 0.7384], ["O", 0.9828, 0.7288, 0.8393], ["O", 0.4813, 0.0059, 0.7501], ["Al", 0.4063, 0.0578, 0.7206], ["O", 0.748, 0.1242, 0.8557], ["O", 0.8949, 0.6328, 0.7236], ["O", 0.3046, 0.131, 0.7374], ["Al", 0.4443, 0.6833, 0.8078], ["O", 0.3303, 0.1773, 0.9634], ["Al", 0.1837, 0.68, 0.7861], ["O", 0.1617, 0.8279, 0.6476], ["O", 0.9101, 0.8561, 0.881], ["O", 0.9946, 0.6162, 0.7847], ["Al", 0.3627, 0.1466, 0.827], ["Be", 0.7707, 0.4133, 0.9113], ["O", 0.1595, 0.3563, 0.6506], ["Be", 0.532, 0.1056, 0.7782], ["O", 0.9914, 0.506, 0.9612], ["Al", 0.8116, 0.1091, 0.7827], ["O", 0.137, 0.1346, 0.9085], ["Al", 0.1522, 0.0711, 0.7617], ["O", 0.3467, 0.0431, 0.9207], ["Al", 0.9812, 0.3465, 0.6726], ["Al", 0.3341, 0.8613, 0.8446], ["O", 0.2504, 0.5876, 0.8078], ["Al", 0.8168, 0.0645, 0.7218], ["Al", 0.7838, 0.1597, 0.8941], ["O", 0.6197, 0.0836, 0.9145], ["O", 0.8281, 0.3536, 0.6911], ["Al", 0.7732, 0.6791, 0.8925], ["O", 0.6547, 0.3294, 0.6483], ["O", 0.9775, 0.4868, 0.6479], ["O", 0.2395, 0.8074, 0.8778], ["O", 0.6539, 0.827, 0.6516], ["O", 0.6735, 0.0412, 0.6983], ["O", 0.1451, 0.5939, 0.6926], ["O", 0.1438, 0.42, 0.9158], ["Al", 0.3239, 0.3234, 0.7319], ["O", 0.8136, 0.0281, 0.9146], ["O", 0.9948, 0.4556, 0.835], ["Al", 0.0494, 0.3124, 0.7388], ["O", 0.1514, 0.2343, 0.753], ["O", 0.4841, 0.8353, 0.8324], ["O", 0.3673, 0.4101, 0.9052], ["O", 0.8444, 0.1802, 0.9629], ["O", 0.6509, 0.689, 0.9145], ["O", 0.9882, 0.1838, 0.8733], ["Al", 0.2011, 0.984, 0.6702], ["Al", 0.3075, 0.4757, 0.9403], ["O", 0.7636, 0.9606, 0.7587], ["O", 0.9255, 0.135, 0.8115], ["Be", 0.6429, 0.3654, 0.7886], ["O", 0.2237, 0.4085, 0.8518], ["O", 0.7288, 0.4764, 0.8144], ["O", 0.2324, 0.8272, 0.8108], ["O", 0.4989, 0.2202, 0.7938], ["O", 0.5249, 0.1913, 0.6955], ["O", 0.4955, 0.735, 0.7702], ["O", 0.8619, 0.3332, 0.9115], ["O", 0.6535, 0.4756, 0.6929], ["Be", 0.9066, 0.1673, 0.8431], ["Al", 0.0729, 0.8385, 0.874], ["O", 0.0342, 0.9992, 0.9623], ["Al", 0.6865, 0.0125, 0.9439], ["Al", 0.9175, 0.5208, 0.7504], ["Al", 0.2361, 0.7497, 0.6724], ["O", 0.5002, 0.4585, 0.7442], ["O", 0.8505, 0.9311, 0.7048], ["Be", 0.4483, 0.8388, 0.7481], ["Al", 0.176, 0.3151, 0.8888], ["Al", 0.6814, 0.5161, 0.7312], ["O", 0.8411, 0.6451, 0.6501], ["Al", 0.6728, 0.1819, 0.6756], ["O", 0.4507, 0.0524, 0.842], ["O", 0.3318, 0.6355, 0.961], ["O", 0.3349, 0.1476, 0.6501]]}, "definitions": "The barrier for holes is the channel's valence edge less the insulator's, and that for electrons is the insulator's conduction edge less the channel's. By our own rule, the glass's valence edge passes over one filled level for every 20 anions, which in oxides usually puts it 0.2 to 0.7 eV under the highest, and with nitrogen can put it further. Its conduction edge passes over up to as many empty levels that are spread over fewer than ten atoms.", "run_times": ["r²SCAN and HSE06 on the channel's crystal (8 atoms): 8 s on 16 vCPUs (Intel Xeon).", "melt, quench and vibrations of the glass with PET-MAD, 6 runs (132 atoms): 2,837 to 5,105 s each on 4 vCPUs (AMD EPYC).", "r²SCAN relaxation of the glass in the DFT code, 6 runs (132 atoms): 118 to 275 s each on 16 vCPUs (AMD EPYC).", "levels of the glass in the DFT code, once with HSE06 and twice with dielectric-dependent PBE0, 6 runs (132 atoms): 145 to 341 s each on 16 vCPUs (AMD EPYC, Intel Xeon).", "melt and quench of the insulator on the channel with PET-MAD, 10 runs (300 atoms): 827 to 1,998 s each on 16 vCPUs (AMD EPYC, Intel Xeon).", "r²SCAN relaxation of the stack in the DFT code, 10 runs (396 atoms): 160 to 632 s each on 16 vCPUs (Intel Xeon)."]}